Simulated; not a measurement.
{"formula": "BeCl2", "space_group": "Ibam", "property": "doping limits", "method": {"name": "r²SCAN+rVV10 supercells of the charged native defects, at one k-point, corrected for their size, and set against HSE06's band edges", "program": "VASP 6.6.1, with our DFT code for the band edges and the permittivity, and pydefect 0.10.1 for the correction", "known_error": "Where two crystals' limits differed by 0.75 eV or more, the one with the lower value had reached the higher measured carrier density in 26 of 26 p-type pairs, mostly against three oxides, and 36 of 47 n-type ones, and in wide gaps the limits can be too hopeful by 0.7 eV or more."}, "notes": ["The limits are from vacancies of Be and Cl; interstitial Be and Cl; the antisites Cl on Be and Be on Cl. Net charges are in brackets, with any spin. With its electrons paired, each is taken at its usual charges, or, if it has none, at growing charges of both signs, up to one that is too great for it, and beyond 4 only as far as its ions' full charges lead. Unpaired electrons are tried where one of those states has a level for them. A listed state needn't be the defect's stable one anywhere in the gap, and at a high charge may include carriers that the host traps beside it. The supercell has 48 atoms, and its images lie 10.4 Å apart. There, at one mean-value k-point, away from Γ, VASP relaxed 39 defect structures with PBEsol, and then, with r²SCAN+rVV10, each defect's best at each charge that it held. A relaxation stops, often at its first step in the second functional, once it is predicted to gain under 4 meV more in the first or 8 meV in the second, and that gain is counted. One that runs out of steps may have up to 50 meV left. The size correction (after Kumagai and Oba) uses a static permittivity of 3.0 to 4.8 by axis.", "A limit is the Fermi level at which the first of these native defects costs nothing, and says nothing of whether a dopant dissolves or is shallow. The growth may be as rich in Cl as the element is at 0 K, and isn't limited by the hot gas.", "The remaining notes are on the crystal's structure and ground state.", "A real form can lie above another if it is made at high pressure or temperature. DFT can also misrank two forms, as r²SCAN puts rutile above anatase, and hcp Co above bcc.", "The gap of a halide in r²SCAN+rVV10 is typically 25 to 35% too narrow, by our tests."], "caution": "Some of these results are doubtful; see the notes after them.", "structure": {"cell": {"a": 5.155, "b": 9.693, "c": 5.204}, "sites": [["Be", "4a", 0, 0, 0.25], ["Cl", "8j", 0.2129, 0.1135, 0]], "relaxed_in": "r²SCAN+rVV10", "starting_structure": "a measured one from the Crystallography Open Database"}, "values": {"host_band_gap_eV": 7.85, "p_type_limit_above_valence_band_eV": null, "n_type_limit_below_conduction_band_eV": 1.73, "growth_for_these_limits": "the best for each doping", "are_only_lower_bounds": true}, "ground_state": {"method": "r²SCAN+rVV10", "program": "our DFT code", "energy_above_hull_meV_per_atom": 16, "magnetic_order": "none"}, "notes_on_the_results": {"notes": ["Aligned by the mean electrostatic potential, HSE06's valence-band top lies 0.63 eV below r²SCAN+rVV10's, and its conduction-band bottom 0.21 eV above r²SCAN+rVV10's, whose gap is 7.01 eV with the supercell's settings. The chemical potentials are bounded by the crystal's competing phases, calculated in our DFT code with r²SCAN+rVV10 at 0 K. Any lower form of its own formula is ignored.", "p-type limit: not settled, since the whole cell rearranged around one form of Be on Cl (3+), which might pin first. The structures that did settle put it at −0.08 eV or more, counted from the valence-band top into the gap. Only with the Fermi level at that value would interstitial Be (2+) and interstitial Cl (+) cost nothing. This is with chemical potentials, counted from the elements at 0 K, of −4.81 eV for Be and −0.13 eV for Cl.", "In that growth, with the Fermi level at the valence-band top, the formation energies, in the order in which the donors would pin it, are 0.17 eV for interstitial Be (2+), 0.08 eV for interstitial Cl (+), 0.44 eV for the Cl vacancy (+), 1.86 eV for Be on Cl (3+), 0.99 eV for Cl on Be (+, spin 1), 4.91 eV for Be on Cl (2+, spin 1/2), 4.99 eV for interstitial Be (+, spin 1/2) and 6.82 eV for Be on Cl (+). Interstitial Be (2+) has 4 Cl at 1.99 to 2.11 Å.", "n-type limit: 1.73 eV, counted from the conduction-band bottom into the gap. With the Fermi level there, the Be vacancy (2−) costs nothing. This is in the growth that favours n-type doping most, with chemical potentials, counted from the elements at 0 K, of 0.00 eV for Be and −2.54 eV for Cl, in equilibrium with elemental Be.", "In that growth, with the Fermi level at the conduction-band bottom, the formation energies, in the order in which the acceptors would pin it, are −3.46 eV for the Be vacancy (2−), −2.12 eV for Cl on Be (3−), −0.18 eV for interstitial Cl (−), −0.15 eV for Be on Cl (2−, spin 1/2), 0.04 eV for Be on Cl (3−), 0.10 eV for the Cl vacancy (−), 0.21 eV for Cl on Be (2−, spin 1/2), 0.52 eV for Be on Cl (4−, spin 1/2), 0.84 eV for the Be vacancy (−, spin 1/2), 2.89 eV for Cl on Be (−) and 3.00 eV for Be on Cl (−). Where a defect costs more at a greater charge, by these energies it never takes that charge with the Fermi level in the gap. For a lower form of interstitial Cl (−) there is only a rough estimate from PBEsol, by which it would pin the Fermi level later. Around the Be vacancy (2−), its 4 nearest Cl (at first 2.03 Å away) move about 0.25 Å outwards.", "HSE06 often falls short in a gap this wide. DD-RSH-CAM, a hybrid whose exact exchange follows the crystal's screening in r²SCAN, puts the band edges 10.1 eV apart, by our DFT code and without spin–orbit coupling. With its edges in place of HSE06's, the same defects would give an n-type limit of 2.56 eV. That can't be trusted across so large a difference, but the limits from HSE06 are probably too hopeful.", "Cl on Be (3+) and Cl on Be (2+) are left out, since each doesn't hold that charge here, and takes electrons from the valence band or from distant atoms. Whether a defect holds a charge was tested only in PBEsol or r²SCAN, so a state that is left out might be held with the Fermi level between r²SCAN's band edge and HSE06's.", "The remaining notes are on the crystal's structure and ground state.", "The crystal lies 16 meV per atom above another structure of this formula, a measured one (COD 1526854) in space group I4_1/acd."]}, "run_times": {"this_property": ["Our DFT code, r²SCAN single point, 2 runs (6 atoms): 5 s (75 k-points) and 6 s (300 k-points) on 4 vCPUs (AMD EPYC).", "Our DFT code, r²SCAN single point with band energies, 2 runs (6 atoms, 75 k-points): 5 s (bands at 11 k-points) and 6 s (bands at 96 k-points) on 4 vCPUs (AMD EPYC).", "Our DFT code, HSE06 single point with band energies (6 atoms, 48 k-points, bands at 2 k-points): 14 s on 16 vCPUs (Intel Xeon).", "Our DFT code, r²SCAN single point with band energies (6 atoms, 128 k-points, bands at 4 k-points): 6 s on 4 vCPUs (Intel Xeon).", "Our DFT code, r²SCAN DFPT Γ-point phonons, permittivity and Born charges with their ground state (6 atoms, 75 k-points, further k-points of its own for the field's response): 11 s on 4 vCPUs (AMD EPYC).", "pydefect, finite-size charge corrections, 59 runs: 2 to 3 s each on 4 vCPUs, summing to 2.1 min.", "Our DFT code, r²SCAN DFPT permittivity and Born charges with their ground state (6 atoms, 75 k-points, further k-points of its own for the field's response): 12 s on 4 vCPUs (AMD EPYC).", "Our DFT code, RPA@r²SCAN dielectric matrix at one q-point with its ground state (6 atoms, 9 k-points, 1,167 empty bands, 150 eV screening cutoff): 18 s on 16 vCPUs (Intel Xeon).", "Our DFT code, DD-RSH-CAM single point (6 atoms, 48 k-points): 22 s on 16 vCPUs (Intel Xeon).", "Our DFT code, DD-RSH-CAM's screened stand-in single point with band energies (6 atoms, 48 k-points, bands at 2 k-points): 16 s on 16 vCPUs (Intel Xeon).", "Its runs, timed or not, include those on the perfect crystal, and any on an element, but not those behind its hull of competing phases."]}}